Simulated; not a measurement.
{"what": "the Al 2p and O 1s XPS lines at a defect", "defect": "a vacancy of O", "place": "3.3 Å into the amorphous Al₂O₃ from interface 2, the lower cation-terminated (001) face of In₀.₅Ga₀.₅As under Al₂O₃", "stack": "Al₂O₃ on cation-terminated In₀.₅Ga₀.₅As(001)", "series": ["XPS lines: the O vacancy in a stack of Al₂O₃ on cation-terminated In₀.₅Ga₀.₅As(001), by its depth at interface 2, the lower cation-terminated (001) face of In₀.₅Ga₀.₅As under Al₂O₃"], "model": "The clean cell has 262 atoms and is 11.8 × 11.7 Å in the plane. It repeats 19 Å of In₀.₅Ga₀.₅As and 13 Å of amorphous Al₂O₃, with no vacuum. The cell is a periodic stack of 19 Å of In₀.₅Ga₀.₅As(001), at its own r²SCAN lattice in the plane, and 13 Å of amorphous Al₂O₃, of about 3.2 g/cm³. The alloy is ordered, with In and Ga in alternate planes that are normal to the interface. The channel's two faces have 19 In–O, 14 Ga–O and 2 Ga–H bonds. The film has just enough oxygen to close every shell. The learned potentials NEP89 and PET-MAD melted the film and cooled it over about 140 ps, with restraints that kept the faces' chosen bonds, the layers and a small dipole, and kept it from crystallising. It was chosen from several such quenches for a clean gap and a weak field in the channel, in r²SCAN. r²SCAN made and undid 12 defects in it, to let it settle, and relaxed its atoms and its period. A real interface has many local structures, and this is only one model. The disorder of so small a cell leaves a built-in field of about 0.5 V/nm in the film, in HSE06, which shifts its levels with depth.", "method": "XPS binding energies by ΔSCF in VASP 6.6.1, with plane waves to 420 eV and PAW potentials, in the screened hybrid HSE06, the meta-GGA r²SCAN and the GGA PBEsol, each self-consistent. A binding energy is the total energy with one core electron taken from one atom, less the ground state's, with the atoms held. The valence electrons relax about the hole. The hole is spherical and has no spin, and the other core electrons are frozen, so there are no multiplets, spin–orbit splittings, satellites or widths. The structures were relaxed beforehand in our DFT code's HSE06. The runs have the one k-point (¼, ¼, ¼). The electron leaves the cell, and the hole's periodic images are removed by this study's own solution of Komsa and Pasquarello's model, with the layers' calculated optical permittivities. That leaves a lone hole at its nearest interface, with the thick layer on each side going on for ever, and with any layer of under 8.5 Å between them as it is. No layer has free carriers. The defect has the lowest form that a search found near its site, from starts that were built by rule or proposed by learned potentials. It's named as it was built, and its bonds show what it became. Only a few of the added and near atoms have a hole. Most near ones were picked for a bond to an added atom or for the largest change of their potential in our DFT code, so they aren't typical. Each charge has the spin that a search for lower electronic states found in our DFT code, and keeps it with the hole. Of the charges that stayed at the defect, those given are up to three that HSE06 has lowest as the Fermi level crosses the gap of In₀.₅Ga₀.₅As, with the one at its top, and the neutral one of a bare O vacancy. None under −4 was tried, and those over +4 only for some impurities and added protons. The defect's own images are removed by that model too, with static permittivities, and its cell is lined up with the clean stack at the far atoms. The PAW files are Al_GW, As_GW, Ga_d, H, In_d and O. VASP's warning from BRMIX comes once, as a charged cell's run starts from neutral atoms' densities, and is harmless there. Where mixing didn't settle, a run went on by direct minimisation, and any error from FEXCP is that first try's.", "known_errors": "Against measurements, this study's HSE06 values (r²SCAN's at metals) were off on average by 0.32 eV (28.4%) in 55 shifts of atoms at interfaces or defects (with the right sign in 50 of the 51 of 0.3 eV or more), 0.33 eV (12.1%) in 16 shifts between layers (with the right sign in 16 of the 16 of 0.3 eV or more) and 0.42 eV (42% of a typical shift of 1 eV) in 38 lines counted from another element's or from a metal's Fermi level. Our marks are 25% with nine right signs in ten for each of the first two groups, and 0.5 eV for the third. By those, the first misses. Without GeO₂'s values, whose miss led us to change Ge's PAW file, the first group was 0.29 eV (26.6%) off, and the first misses. 49 more measured values have no calculated one. A measured peak's assignment to a bonding is itself often inferred, and some were measured on another shell, as Ga's and Ge's 3d. Of the shifts in the first two groups, O's 12 were 0.50 eV (32.1%) off. As a test of the frozen core, HSE06's shifts between gas molecules were set against all-electron ΔSCF in PySCF: Al 2p was, on average over 2 shifts, 0.15 eV (12%) off; O 1s was, on average over 15 shifts, 0.02 eV (1%) off. In r²SCAN, a cell of twice the area moved six shifts in three clean stacks by up to 0.04 eV (4% of a shift of 1 eV), and a 4 × 4 mesh of k-points by up to 0.01. A shift between two layers includes this model's interface dipole. Its error can only be judged from the band offsets, which have the functional's own error too. In our DFT code's HSE06 its barrier for holes from In₀.₅Ga₀.₅As into amorphous Al₂O₃, as a mean over its interfaces, is 0.50 eV (19%) under one laboratory's measurement. Over this study's defects the size checks average 0.02, 0.03 and 0.07 eV at charges 0, ±1 and ±2 (about 9, 3 and 6% of the initial-state changes), though far-reaching forms have none. At ±3 and ±4, where few have one, the correction for the defect's images averages 0.4 eV (25%). No higher charge has one, so those are the least sure. ", "conventions": "A shift is positive where the binding energy is higher, and counts from a layer's mean line in the clean stack: Al 2p and O 1s from that of the amorphous Al₂O₃. A mean line is that of the layer's regular inner atoms, with their mean initial state and the mean screening of up to three of them. A shift's initial-state part is that of the core's Kohn–Sham level in the ground state, and its final-state part is the rest, which comes from how the hole is screened. Each binding energy is calculated as a difference from the same line in a gas, and put on an absolute scale by the measured Al 2p at 79.33 eV in Al(C₅H₇O₂)₃ (as given in Schaaf, Lawrence Berkeley Laboratory preprint LBL-4176, 1975, on an old scale that is probably about 0.2 eV low) and O 1s at 539.9 eV in H₂O (as given in Huang, J. Chem. Theory Comput., 20, 7990, 2024). A shift uses no measured value. The valence edge of In₀.₅Ga₀.₅As is its bulk's, at the layer's middle in the clean stack, in each functional's own bands, and a crystal's includes spin–orbit coupling. Its distance from this cell's last filled level is our DFT code's, with r²SCAN's for PBEsol. A measurement from the Fermi level is higher by that level's height over the edge. An IAO charge is an atom's charge in our DFT code's intrinsic atomic orbitals, in HSE06, without the hole. Atoms keep their numbers in the clean stack. A depth counts from the plane that divides two layers, which an interface's own atoms can lie on either side of. Interface 1 is the upper cation-terminated (001) face of In₀.₅Ga₀.₅As under Al₂O₃. Interface 2 is the lower cation-terminated (001) face of In₀.₅Ga₀.₅As under Al₂O₃. Added atoms follow the last. A change is an atom's binding energy with the defect, less its own in the clean stack. Places in Å count from the defect's centre, with z across the layers. A size check is what a cell of twice the area, relaxed again, would add to a line's initial-state part, going by the potential at that atom in our DFT code's HSE06. The values don't include it.", "mean_lines_of_the_clean_stack": [{"line": "Al 2p", "layer": "amorphous Al₂O₃", "inner_atoms": 35, "of_which_a_hole_counts_in_the_mean": 3, "shift_eV": "the zero", "Al 2p binding energy from the valence edge of In₀.₅Ga₀.₅As, eV": {"HSE06": 74.05, "r²SCAN": 74.25, "PBEsol": 74.39}, "standard_deviation_of_their_initial_state_shifts_in_PBEsol_eV": 0.31, "slope_of_the_layer's_initial_state_shifts_along_z_in_PBEsol_eV_per_nm": -0.34, "part of the line that is screening by the other layers, in the continuum model, eV": -0.18}, {"line": "O 1s", "layer": "amorphous Al₂O₃", "inner_atoms": 50, "of_which_a_hole_counts_in_the_mean": 3, "shift_eV": "the zero", "O 1s binding energy from the valence edge of In₀.₅Ga₀.₅As, eV": {"HSE06": 530.66, "r²SCAN": 530.93, "PBEsol": 531.13}, "standard_deviation_of_their_initial_state_shifts_in_PBEsol_eV": 0.35, "slope_of_the_layer's_initial_state_shifts_along_z_in_PBEsol_eV_per_nm": -0.34, "part of the line that is screening by the other layers, in the continuum model, eV": -0.15}], "the_same_atoms_in_the_clean_stack": [{"atom": "Al213", "place": "2.0 Å into the amorphous Al₂O₃ from interface 2", "bonds_angstrom": {"O260": 1.761, "O201": 1.803, "O251": 1.857, "O126": 1.866}, "iao_charge": 1.33, "Al 2p shift, eV": {"HSE06": 0.31, "r²SCAN": 0.3, "PBEsol": 0.28}, "parts_of_PBEsol's_shift_eV": {"initial_state": 0.49, "final_state": -0.21}}, {"atom": "O232", "place": "4.1 Å into the amorphous Al₂O₃ from interface 2", "bonds_angstrom": {"Al225": 1.737, "Al237": 1.765, "Al247": 1.825}, "bond_angles_degrees": [97, 125, 130], "iao_charge": -0.91, "O 1s shift, eV": {"HSE06": 0.0, "r²SCAN": 0.0, "PBEsol": 0.0}, "parts_of_PBEsol's_shift_eV": {"initial_state": -0.02, "final_state": 0.02}}, {"atom": "O165", "place": "2.7 Å into the amorphous Al₂O₃ from interface 2", "bonds_angstrom": {"Al135": 1.732, "Al242": 1.82}, "bond_angles_degrees": [134], "iao_charge": -0.93, "O 1s shift, eV": {"HSE06": -1.39, "r²SCAN": -1.38, "PBEsol": -1.33}, "parts_of_PBEsol's_shift_eV": {"initial_state": -0.81, "final_state": -0.52}}, {"atom": "O227", "place": "2.5 Å into the amorphous Al₂O₃ from interface 2", "bonds_angstrom": {"Al225": 1.765, "Al197": 1.8, "Al157": 1.824}, "bond_angles_degrees": [111, 118, 123], "iao_charge": -0.9, "O 1s shift, eV": {"HSE06": 0.35, "r²SCAN": 0.34, "PBEsol": 0.3}, "parts_of_PBEsol's_shift_eV": {"initial_state": 0.45, "final_state": -0.15}}], "with_the_defect": [{"charge": "+2", "net_spin_moment_mu_B": 0, "Fermi levels at which our DFT code's HSE06 has it lowest of the charges that stayed at the defect, in eV over the valence edge of In₀.₅Ga₀.₅As where that layer comes nearest, in a gap of 0.52 eV": [0.0, 0.52], "place": "3.3 Å into the amorphous Al₂O₃ from interface 2", "new_bonds_angstrom": {"Al157–O232": 1.92, "O165–Al213": 1.96, "Al179–O212": 1.9, "Al220–O228": 2.02}, "broken_bonds_angstrom": {"Al163–O212": 2.83, "Al188–O203": 2.63}, "atoms_with_a_hole": [{"atom": "Al213", "which": "2.2 Å from the defect's centre", "place": "1.7 Å into the amorphous Al₂O₃ from interface 2", "bonds_angstrom": {"O260": 1.733, "O126": 1.833, "O251": 1.849, "O165": 1.957}, "iao_charge": 1.36, "Al 2p shift, eV": {"HSE06": 1.3, "r²SCAN": 1.2, "PBEsol": 1.09}, "parts_of_PBEsol's_shift_eV": {"initial_state": 1.43, "final_state": -0.34}, "change_eV": {"HSE06": 0.99, "r²SCAN": 0.91, "PBEsol": 0.81}, "parts_of_PBEsol's_change_eV": {"initial_state": 0.94, "final_state": -0.13}, "size_check_eV": 0.04}, {"atom": "O232", "which": "4.2 Å from the defect's centre", "place": "4.2 Å into the amorphous Al₂O₃ from interface 2", "bonds_angstrom": {"Al237": 1.805, "Al225": 1.835, "Al157": 1.918, "Al247": 2.075}, "iao_charge": -0.87, "O 1s shift, eV": {"HSE06": 1.55, "r²SCAN": 1.51, "PBEsol": 1.41}, "parts_of_PBEsol's_shift_eV": {"initial_state": 1.54, "final_state": -0.13}, "change_eV": {"HSE06": 1.55, "r²SCAN": 1.51, "PBEsol": 1.41}, "parts_of_PBEsol's_change_eV": {"initial_state": 1.56, "final_state": -0.15}, "size_check_eV": 0.01}, {"atom": "O165", "which": "2.7 Å from the defect's centre", "place": "2.6 Å into the amorphous Al₂O₃ from interface 2", "bonds_angstrom": {"Al135": 1.805, "Al242": 1.88, "Al213": 1.957}, "bond_angles_degrees": [88, 125, 144], "iao_charge": -0.89, "O 1s shift, eV": {"HSE06": 0.22, "r²SCAN": 0.18, "PBEsol": 0.13}, "parts_of_PBEsol's_shift_eV": {"initial_state": 0.63, "final_state": -0.5}, "change_eV": {"HSE06": 1.61, "r²SCAN": 1.56, "PBEsol": 1.46}, "parts_of_PBEsol's_change_eV": {"initial_state": 1.44, "final_state": 0.02}, "size_check_eV": -0.03}, {"atom": "O227", "which": "2.5 Å from the defect's centre", "place": "2.6 Å into the amorphous Al₂O₃ from interface 2", "bonds_angstrom": {"Al197": 1.787, "Al157": 1.792, "Al225": 1.81}, "bond_angles_degrees": [93, 116, 147], "iao_charge": -0.9, "O 1s shift, eV": {"HSE06": 1.31, "r²SCAN": 1.27, "PBEsol": 1.16}, "parts_of_PBEsol's_shift_eV": {"initial_state": 1.34, "final_state": -0.18}, "change_eV": {"HSE06": 0.96, "r²SCAN": 0.93, "PBEsol": 0.86}, "parts_of_PBEsol's_change_eV": {"initial_state": 0.9, "final_state": -0.04}, "size_check_eV": -0.03}], "near_atoms_angstrom": {"Al213": [-1.35, -0.67, 1.63], "O251": [0.09, -1.82, 1.65], "Al157": [-0.11, 2.25, -1.0], "O227": [0.3, 2.33, 0.75], "O158": [-1.66, -1.52, -1.38], "O129": [-1.23, 1.34, -1.97], "O165": [-2.55, 0.58, 0.72], "O121": [1.94, 0.1, 1.95], "Al197": [0.88, 1.46, 2.2], "O133": [0.57, -0.53, -2.77], "O219": [0.84, -2.55, -1.06], "O126": [-0.73, 0.64, 2.75], "Al179": [1.79, -1.37, -1.89], "O156": [2.81, -0.46, -0.83], "Al223": [-1.23, -0.34, -2.81], "Al242": [-3.07, -0.84, -0.4], "O261": [1.49, 2.34, -1.67], "O232": [-0.31, 4.15, -0.85]}, "PBEsol's initial-state changes of the near atoms' lines, with no hole, eV": {"Al213 2p": 0.94, "O251 1s": 0.63, "Al157 2p": 0.84, "O227 1s": 0.9, "O158 1s": 0.96, "O129 1s": 0.88, "O165 1s": 1.44, "O121 1s": 0.32, "Al197 2p": 0.34, "O133 1s": 0.65, "O219 1s": 0.49, "O126 1s": 0.59, "Al179 2p": 0.85, "O156 1s": 0.17, "Al223 2p": 0.88, "Al242 2p": 0.66, "O261 1s": 0.47}}, {"charge": "0", "net_spin_moment_mu_B": 0, "Fermi levels at which our DFT code's HSE06 has it lowest of the charges that stayed at the defect, in eV over the valence edge of In₀.₅Ga₀.₅As where that layer comes nearest, in a gap of 0.52 eV": "none", "place": "3.3 Å into the amorphous Al₂O₃ from interface 2", "atoms_with_a_hole": [{"atom": "Al213", "which": "1.7 Å from the defect's centre", "place": "2.0 Å into the amorphous Al₂O₃ from interface 2", "bonds_angstrom": {"O260": 1.782, "O126": 1.881, "O251": 1.921, "O165": 2.12}, "iao_charge": 1.12, "Al 2p shift, eV": {"HSE06": 0.09, "r²SCAN": 0.01, "PBEsol": 0.05}, "parts_of_PBEsol's_shift_eV": {"initial_state": 0.76, "final_state": -0.71}, "change_eV": {"HSE06": -0.22, "r²SCAN": -0.28, "PBEsol": -0.23}, "parts_of_PBEsol's_change_eV": {"initial_state": 0.27, "final_state": -0.5}, "size_check_eV": 0.0}, {"atom": "O232", "which": "4.6 Å from the defect's centre", "place": "4.2 Å into the amorphous Al₂O₃ from interface 2", "bonds_angstrom": {"Al225": 1.731, "Al237": 1.76, "Al247": 1.816}, "bond_angles_degrees": [97, 125, 132], "iao_charge": -0.92, "O 1s shift, eV": {"HSE06": -0.08, "r²SCAN": -0.07, "PBEsol": -0.07}, "parts_of_PBEsol's_shift_eV": {"initial_state": -0.11, "final_state": 0.04}, "change_eV": {"HSE06": -0.08, "r²SCAN": -0.07, "PBEsol": -0.07}, "parts_of_PBEsol's_change_eV": {"initial_state": -0.1, "final_state": 0.03}, "size_check_eV": 0.01}, {"atom": "O165", "which": "2.8 Å from the defect's centre", "place": "2.7 Å into the amorphous Al₂O₃ from interface 2", "bonds_angstrom": {"Al135": 1.774, "Al242": 1.872, "Al213": 2.12}, "bond_angles_degrees": [87, 128, 146], "iao_charge": -0.9, "O 1s shift, eV": {"HSE06": -0.92, "r²SCAN": -0.92, "PBEsol": -0.88}, "parts_of_PBEsol's_shift_eV": {"initial_state": -0.22, "final_state": -0.66}, "change_eV": {"HSE06": 0.48, "r²SCAN": 0.46, "PBEsol": 0.45}, "parts_of_PBEsol's_change_eV": {"initial_state": 0.59, "final_state": -0.14}, "size_check_eV": -0.05}, {"atom": "O227", "which": "2.5 Å from the defect's centre", "place": "2.5 Å into the amorphous Al₂O₃ from interface 2", "bonds_angstrom": {"Al225": 1.777, "Al197": 1.793, "Al157": 1.835}, "bond_angles_degrees": [113, 118, 121], "iao_charge": -0.9, "O 1s shift, eV": {"HSE06": 0.23, "r²SCAN": 0.22, "PBEsol": 0.19}, "parts_of_PBEsol's_shift_eV": {"initial_state": 0.52, "final_state": -0.33}, "change_eV": {"HSE06": -0.13, "r²SCAN": -0.12, "PBEsol": -0.11}, "parts_of_PBEsol's_change_eV": {"initial_state": 0.07, "final_state": -0.18}, "size_check_eV": 0.01}], "near_atoms_angstrom": {"Al179": [0.96, -0.93, -0.96], "Al157": [-0.09, 1.46, -0.77], "Al213": [-1.04, -0.58, 1.28], "O227": [0.21, 2.37, 0.79], "O251": [0.19, -1.97, 1.79], "O133": [0.54, -0.61, -2.63], "O219": [0.51, -2.58, -0.81], "O129": [-1.31, 1.27, -2.08], "Al197": [0.93, 1.47, 2.16], "O165": [-2.67, 0.61, 0.64], "O156": [2.66, -0.57, -0.74], "O126": [-0.68, 0.63, 2.68], "O121": [1.99, 0.07, 2.02], "O158": [-1.79, -1.56, -1.59], "O261": [1.33, 2.24, -1.56], "O260": [-2.34, -1.75, 0.94], "Al242": [-3.09, -0.8, -0.52], "O232": [-0.41, 4.52, -0.83]}, "PBEsol's initial-state changes of the near atoms' lines, with no hole, eV": {"Al179 2p": 0.08, "Al157 2p": -0.08, "Al213 2p": 0.27, "O227 1s": 0.07, "O251 1s": 0.02, "O133 1s": -0.03, "O219 1s": -0.03, "O129 1s": -0.01, "Al197 2p": -0.06, "O165 1s": 0.59, "O156 1s": -0.02, "O126 1s": 0.03, "O121 1s": 0.03, "O158 1s": 0.11, "O261 1s": -0.09, "O260 1s": -0.04, "Al242 2p": 0.15}}], "agreement_of_the_functionals_on_the_changes": {"margin": 0.1, "all methods": {"on_each_atom's_sign": {"agree": 7, "disagree": 0, "too_close_to_tell": 1}, "on_each_pair's_order": {"agree": 24, "disagree": 0, "too_close_to_tell": 4}}, "r²SCAN against HSE06": {"on_each_atom's_sign": {"agree": 7, "disagree": 0, "too_close_to_tell": 1}, "on_each_pair's_order": {"agree": 24, "disagree": 0, "too_close_to_tell": 4}, "mean_difference": -0.0325, "mean_absolute_difference_as_percent_of_the_mean_size": 5.0, "mean_absolute_difference_in_changes_between_atoms_as_percent_of_their_mean_size": 4.3}, "PBEsol against HSE06": {"on_each_atom's_sign": {"agree": 7, "disagree": 0, "too_close_to_tell": 1}, "on_each_pair's_order": {"agree": 24, "disagree": 0, "too_close_to_tell": 4}, "mean_difference": -0.0725, "mean_absolute_difference_as_percent_of_the_mean_size": 10.6, "mean_absolute_difference_in_changes_between_atoms_as_percent_of_their_mean_size": 10.7}}, "median minutes for one hole on 32 CPUs, with each functional starting from the last one's orbitals": {"PBEsol": 6.4, "r²SCAN": 8.6, "HSE06": 51.7}, "run_times": ["single points of the ground state in VASP, in PBEsol, then r²SCAN, then HSE06, 3 runs (261 to 262 atoms): 3,475 to 7,240 s each on 32 vCPUs (AMD EPYC).", "single points with a core hole in VASP, in PBEsol, then r²SCAN, then HSE06, 18 runs (261 to 262 atoms): 2,588 to 5,468 s each on 32 vCPUs (AMD EPYC, Intel Xeon)."]}